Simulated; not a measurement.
{"formula": "Sc3MgO", "space_group": "Pm-3m", "property": "surface energy and work function", "of": {"face": "(1 1 1)", "terminations": ["Sc3Mg, with O at 1.29 Å beneath it as cut", "O, with Sc3Mg at 1.29 Å beneath it as cut"]}, "method": {"name": "r²SCAN on a slab", "program": "dft", "known_error": "In our r²SCAN tests, work functions were 0.2 eV too low on average and up to 0.7 (37 faces of 16 crystals), and five elements' mean surface energies within 21% of measurement; compounds' are untested."}, "notes": ["The surface stress is rough: in our test on one face of a metal, it went from 0.8 to 1.9 N/m with the mesh and the thickness.", "The cut breaks 17.3 Sc–Mg (3.17 Å), 17.3 Sc–Sc (3.17 Å) and 8.6 Sc–O (2.24 Å) bonds per nm², for the two new faces together.", "The slab's two sides differ, so its energy and stress are their means, and any pair of numbers is in the order of the terminations.", "The slab is bare and stoichiometric. A learned potential (PET-OMat) chose its cut and starting positions, from which r²SCAN relaxed it, with its middle held. A reconstruction may have been missed, and no other thickness was tried."], "structure": {"cell": {"a": 4.479}, "sites": [["Sc", "3c", 0, 0.5, 0.5], ["Mg", "1a", 0, 0, 0], ["O", "1b", 0.5, 0.5, 0.5]], "relaxed_in": "r²SCAN", "starting_structure": "a calculated one, made by putting other elements into a structure from the Materials Project or the Crystallography Open Database and relaxing it with the learned potential PET-OMat", "slab": {"atoms": 30, "thickness_A": 15.5, "surface_cell": {"a": 6.33, "b": 6.33, "gamma": 60.0}}}, "values": {"mean_surface_energy_J_per_m2": 1.35, "work_function_eV": [3.98, 4.2], "mean_tensile_surface_stress_averaged_over_directions_N_per_m": -0.1, "outer_atoms_move_out_from_slab_middle_A": [{"Sc": 0.04, "Mg": 0.04}, {"O": -0.47}]}, "ground_state": {"method": "r²SCAN", "program": "dft", "energy_above_hull_meV_per_atom": 0, "magnetic_order": "none"}, "notes_on_the_results": {"notes": ["Another cut of this face gives 1.35 J/m²."]}, "run_times": {"this_property": ["The learned potential PET-OMat, first guess at the structure, which DFT may not use (5 atoms): 7 s on 4 vCPUs (AMD EPYC).", "The learned potential PET-OMat, screening and relaxations of candidate slabs, 3 runs (at most 112 atoms): from 41 s (1 face) to 97 s (7 faces) on 16 vCPUs (AMD EPYC), summing to 3.1 min.", "r²SCAN relaxation in a fixed cell, 2 runs (cell with vacuum): 59 s (15 atoms, 81 k-points, 5 steps) and 1.9 min (30 atoms, 36 k-points, 4 steps) on 4 vCPUs (Intel Xeon).", "r²SCAN relaxation in a fixed cell, 3 runs (cell with vacuum): from 36 s (25 atoms, 54 k-points, 4 steps) to 1.8 min (60 atoms, 24 k-points, 6 steps) on 16 vCPUs (AMD EPYC), summing to 3.0 min.", "r²SCAN single point, 5 runs: from 7 s (5 atoms, 2,535 k-points) to 2.2 min (30 atoms, 81 k-points, cell with vacuum) on 4 vCPUs, summing to 4.1 min.", "r²SCAN single point, 5 runs: from 17 s (10 atoms, 1,323 k-points) to 73 s (60 atoms, 45 k-points, cell with vacuum) on 16 vCPUs (AMD EPYC), summing to 3.1 min.", "Together these used 3.0 vCPU-hours.", "These runs were for 5 cuts of its faces together."]}}